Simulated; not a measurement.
{"formula": "CdP4", "space_group": "P2_1/c", "property": "relaxed structure and ground state", "method": {"name": "r²SCAN0", "program": "dft", "in_general": "The crystal is relaxed with density functional theory in a plane-wave PAW code, using r²SCAN0, a hybrid of r²SCAN with a quarter of exact exchange, with spin. DFT starts from a learned potential's guess (PET-MAD or PET-OMat) where that lies near the starting structure, and from the starting structure too where the guess goes far. A few collinear magnetic orders are tried wherever a moment survives, and the relaxation keeps the starting symmetry unless such an order lowers it. All this is at 0 K, for perfectly ordered crystals, without zero-point energy, spin–orbit coupling, a Hubbard U or long-range dispersion forces. Here r²SCAN relaxes each crystal first and searches its magnetic orders. r²SCAN0 then relaxes it again on a coarser k-mesh, and its energy is corrected to the usual mesh by the change that r²SCAN shows between the two. In HSE06, where we tested it, that leaves an error of about 2 meV per atom in an insulator, and up to 20 in a metal. Where both functionals give a crystal no moments and a gap of over 0.15 eV, and r²SCAN shows that the coarser mesh displaces its structure, that is corrected in the same way.", "caveats": ["Here k is in the reciprocal axes of the conventional cell. r²SCAN0 is meant for wide gaps. In our tests, those that it put under 5 eV were 0.8 eV too wide on average."]}, "values": {"volume_Å3_per_atom": 20.49, "density_g_per_cm3": 3.83, "formation_energy_eV_per_atom": -0.159, "band_gap_eV": 1.76, "least_direct_gap_eV": 1.96, "magnetic_order": "none"}, "structure": {"cell": {"a": 5.279, "b": 5.159, "c": 7.62, "beta": 99.13}, "sites": [["Cd", "2a", 0, 0, 0], ["P", "4e", 0.2639, 0.2118, 0.7519], ["P", "4e", 0.4005, 0.6008, 0.1005]], "relaxed_in": "r²SCAN0", "starting_structure": "a measured one from the Crystallography Open Database", "before_relaxation": {"space_group": "P2_1/c", "cell": {"a": 5.27, "b": 5.19, "c": 7.66, "beta": 99.47}, "sites": [["Cd", "2a", 0, 0, 0], ["P", "4e", 0.259, 0.205, 0.75], ["P", "4e", 0.398, 0.603, 0.097]]}}, "measured": ["Measured at an unlisted temperature: a = 5.270 Å, b = 5.190 Å, c = 7.660 Å and β = 99.47° (Krebs et al., Zeitschrift für anorganische und allgemeine Chemie 285, 15, 1956; COD 1537549). The relaxed volume is 0.8% smaller. In the measured cell, the relaxed fractional coordinates put every atom within 0.05 Å of its measured place."], "notes_on_the_results": {"notes": ["Relaxed CdP₄: space group P2_1/c, 10 atoms in the primitive cell, 20.49 Å³ per atom, 3.83 g/cm³", "Neighbours: Cd has 6 P (2 at 2.64, 2 at 2.75 and 2 at 2.96 Å) [CdP₆ octahedron, uneven bonds, angles 86 to 94°]. P1 has 2 P at 2.17 Å (107° apart) and 2 Cd at 2.64 and 2.75 Å. P2 has 3 P (2 at 2.17 and 1 at 2.25 Å) and 1 Cd at 2.96 Å.", "Formation energy: −0.159 eV per atom, from hcp Cd (space group P6_3/mmc) and black P (space group Cmce; measured enthalpies usually start from red P or else from white P, which lies higher).", "Magnetism: no moments.", "r²SCAN had relaxed the crystal to 20.69 Å³ per atom.", "Band gap (r²SCAN0): 1.76 eV, indirect, from Γ to a point near k = (0.12, 0, −0.22). At their nearest, the two edges' k-points lie 0.21 Å⁻¹ apart. The least direct gap is 1.96 eV, at a point near k = (0.04, 0, −0.04). On this structure r²SCAN's gap is 0.61 eV, and its least direct gap is 0.81 eV. Here k is in the reciprocal axes of the conventional cell. r²SCAN0 is meant for wide gaps. In our tests, those that it put under 5 eV were 0.8 eV too wide on average."]}, "run_times": {"this_calculation": ["r²SCAN single point, 5 runs (10 atoms): from 6 s (48 k-points) to 26 s (48 k-points, spin-polarised) on 4 vCPUs, summing to 81 s.", "r²SCAN relaxation (10 atoms, 90 k-points, 5 steps): 10 s on 16 vCPUs (AMD EPYC).", "r²SCAN0 relaxation (10 atoms, 48 k-points, 4 steps): 2.5 min on 16 vCPUs (AMD EPYC).", "r²SCAN single point with band energies (10 atoms, 120 k-points, bands at 198 k-points): 7 s on 16 vCPUs (AMD EPYC).", "r²SCAN single point with band energies, 2 runs (10 atoms, 120 k-points): 8 s (bands at 26 k-points) and 9 s (bands at 33 k-points) on 4 vCPUs (AMD EPYC).", "r²SCAN0 single point (10 atoms, 72 k-points): 30 s on 16 vCPUs (AMD EPYC).", "r²SCAN0 single point with band energies (10 atoms, 72 k-points, bands at 5 k-points): 77 s on 16 vCPUs (AMD EPYC).", "Together these used 79 vCPU-minutes."]}}